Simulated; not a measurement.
{"formula": "C12H14I2N2O8", "space_group": "P-1", "property": "effective masses", "method": {"name": "r²SCAN+rVV10 without spin–orbit coupling or phonons, as the bare bands' conductivity masses, averaged over each edge's carriers at 300 K", "program": "The DFT code and BoltzTraP2 26.3.1"}, "notes": ["A carrier's mass is the harmonic mean over directions.", "The distance to the next band is the least at one k-point, among the states within 0.1 eV of the edge.", "A density-of-states mass gives the effective density of states at 300 K, and can lie under the conductivity mass where a band isn't parabolic.", "Coordinates of k are in the reciprocal axes of the conventional cell.", "The remaining notes are on the crystal's structure and ground state.", "In a crystal of molecules, the gap in r²SCAN+rVV10 was typically 35 to 45% narrower than by G₀W₀ in our tests."], "values": {"electron_mass_mₑ": 3.8, "electron_masses_by_direction_mₑ": {"at 10° from a": 2.2, "at 13° from the normal to the ab plane": 3.7, "at 4° from the normal to the ac plane": 16}, "electron_density_of_states_mass_mₑ": 5.2, "effective_density_of_conduction_states_at_300_K_per_cm3": 3e+20, "conduction_bottom_at": "zone-boundary point k = (0, 0.5, 0)", "distance_to_the_next_conduction_band_eV": 0.12, "hole_mass_mₑ": 15, "hole_masses_by_direction_mₑ": {"at 10° from b": 9.9, "at 15° from [10−1]": 17, "at 29° from [101]": 24}, "hole_density_of_states_mass_mₑ": 12, "effective_density_of_valence_states_at_300_K_per_cm3": 1e+21, "valence_top_at": "zone-boundary point k = (0.5, −0.5, 0)", "distance_to_the_next_valence_band_eV": 0.0}, "structure": {"cell": {"a": 6.217, "b": 6.847, "c": 9.927, "alpha": 100.7, "beta": 94.93, "gamma": 97.18}, "sites": [["C", "2i", 0.0603, 0.257, 0.0519], ["C", "2i", 0.048, 0.6089, 0.5303], ["C", "2i", 0.1323, 0.6765, 0.9105], ["C", "2i", 0.1804, 0.2787, 0.2908], ["C", "2i", 0.1627, 0.6346, 0.7732], ["C", "2i", 0.2178, 0.2353, 0.1541], ["H", "2i", 0.0272, 0.2889, 0.5246], ["H", "2i", 0.0885, 0.2239, 0.9444], ["H", "2i", 0.2234, 0.633, 0.5264], ["H", "2i", 0.26, 0.6569, 0.9861], ["H", "2i", 0.2955, 0.2653, 0.3757], ["H", "2i", 0.3061, 0.58, 0.7349], ["H", "2i", 0.3696, 0.1838, 0.1281], ["O", "2i", 0.1834, 0.7888, 0.2731], ["O", "2i", 0.406, 0.9428, 0.6348], ["O", "2i", 0.4354, 0.2721, 0.8681], ["O", "2i", 0.4495, 0.3587, 0.5964], ["N", "2i", 0.0085, 0.6581, 0.676], ["I", "2i", 0.4722, 0.8061, 0.2951]], "relaxed_in": "r²SCAN+rVV10", "starting_structure": "a measured one from the Crystallography Open Database"}, "ground_state": {"method": "r²SCAN+rVV10", "program": "dft", "energy_above_hull_meV_per_atom": 579, "magnetic_order": "none"}, "notes_on_the_results": {"notes": ["The remaining notes are on the crystal's structure and ground state.", "Its volume ends 7% smaller than in the measured structure from which it began. The calculation leaves out thermal and zero-point expansion."], "on_the_method": {"known_error": "We have no test on crystals of molecules or on bands as narrow as its electrons' and holes', whose masses depend strongly on the functional, and whose real carriers often hop as small polarons."}}, "run_times": {"this_property": ["r²SCAN+rVV10 single point with band energies, 4 runs (38 atoms, 24 k-points): from 15 s (bands at 297 k-points) to 57 s (bands at 320 k-points) on 16 vCPUs, summing to 2.3 min.", "BoltzTraP2, band interpolation and Boltzmann transport (38 atoms, 11 bands, 328 irreducible k-points): 4 s on 4 vCPUs (AMD EPYC).", "Together these used 37 vCPU-minutes."]}}